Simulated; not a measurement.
{"property": "core-level binding energies and their shifts (XPS)", "surface": "bare Rh(111)", "species": "N2O (nitrous oxide), adsorbed whole. 1 of its N is bonded to 1 Rh of the surface; 1 of its N is bonded to 2 Rh of the surface.", "structure_from": "r²SCAN+rVV10 in our DFT code relaxed it, after a search with a learned potential. It's the lowest structure found in which the adsorbate stays whole, but the search also met a lower product of a reaction. In that functional it lies at -0.72 eV from the clean slab and the free adsorbate.", "series": ["Core levels after adsorption of oxidants on bare Rh(111), changing the oxidant", "Core levels after adsorption of N2O on the close-packed faces of bare metals, changing the metal"], "slab": "The slab was cut from the bulk crystal, with 4 atomic layers. The lowest 2 are held at the bulk's places. Here its cell has 64 Rh, 2 N and O in all, on 0.99 nm², which makes 1.01 of the added species per nm².", "definition": "A binding energy is the energy that takes one electron out of that atom's core shell, with the other electrons relaxed and the nuclei held, as in the main line of an X-ray photoelectron spectrum (XPS). It counts from the Fermi level. For a shift from a gas, the clean face's work function is added. A shift is this line less the other, so that a positive one is a higher binding energy. Its initial-state part is the change in the depth of the shell's Kohn–Sham level without a hole, and its final-state part is the rest, which is negative where the hole is better screened. Satellites, multiplets and vibrations are left out.", "method": "Plane-wave PAW DFT in VASP 6.6.1, in r²SCAN, RPBE and PBEsol, all on that one structure, with a cutoff of 450 eV, real-space projectors, Gaussian smearing of 0.15 eV, a Γ-centred 3×3 mesh, and the Coulomb kernel cut off across the vacuum. The PAW files are Rh, N_GW and O. Each energy is the difference of two self-consistent total energies, with and without the hole (ΔSCF). The hole is spherical and has no spin, and the rest of the core is frozen. The runs have no spin. The electron goes to the Fermi level. Our own classical correction, for a charge and its mirror image with the calculated dipole, takes out the repulsion of the hole's periodic images. Charges are Bader's, from critic2, and count the hole's own. They're only a rough guide to a shift, since a hole makes its atom's basin swell, and the border between two atoms of one element moves easily. So a species' gain of Bader electrons overstates what the hole draws from the slab, most of all where its atom is bonded to the surface. A bond here is a distance within about 0.4 Å of the sum of two covalent radii.", "scale": "The calculation gives only differences, so each functional is made to match one measured line of each element, which no shift depends on: N 1s at 405.52 eV in NH3 gas (as given by Jana and Herbert, 2023); O 1s at 539.9 eV in H2O gas (as given by Ozaki et al., 2016); Rh 3d5/2 at 307.2 eV from the Fermi level in rhodium (as given by the X-Ray Data Booklet).", "known_errors": "Our lab check was on faces of metals, clean and with atoms or small molecules. r²SCAN missed 19 measured shifts of the substrate's own top atoms by 0.07 eV on average, or 20% of their mean size (RPBE by 0.06 eV and PBEsol by 0.06 eV), and by 0.1 at most, and had the right sign in 15 of the 15 of 0.2 eV or more. It missed 34 binding energies by 0.20 eV on average, or 0.05% (RPBE by 0.26 eV and PBEsol by 0.27 eV), and by 0.7 at most. In a change of those from one species or surface to another it missed by 0.29 eV, or 23% of the changes' mean size. That met our own marks. On the molecules by which we chose the PAW files, r²SCAN's shifts differed on average from those of all-electron PySCF, whose whole core relaxes, by 0.04 eV for N (1%; 8 molecules; 0.02 eV in the final-state part alone) and 0.03 eV for O (2%; 8 molecules; 0.05 eV in the final-state part alone). No all-electron calculation has tested the frozen core of Rh. In tests on Al, Cu or Ru, a line moved by 0.02 eV on average and 0.07 at most with the holes twice as far apart, at the same coverage (6 holes, in PBEsol); by 0.01 eV on average and 0.02 at most with a finer k-mesh (6 holes, in PBEsol); by 0.04 eV on average and 0.14 at most with a cutoff of 600 eV and exact projectors (6 holes, in r²SCAN). At the top of a tall species the holes' distance moved one by 0.11 eV. No thicker slab of a metal was tested. No shift of a surface species from a free molecule was checked against measurements, and such a one also has the error of the face's vacuum level. The lines are for this coverage, and include the field of the species in the other cells. In three PBEsol tests outside metals, a quarter of the coverage moved a line by 0.14 to 0.37 eV, or 14 to 27% of the species' change to the vacuum level. A line also depends on its structure: bonds 0.02 Å shorter moved one molecule's Hf 4f by 0.22 eV.", "substrate": {"about": "Its own lines are of a hole in a supercell of 64 atoms of the bulk crystal, at the slab's calculated lattice. The scales' crystals have lattices of their own, so even a pure metal's line can differ a little from the one that sets its scale.", "binding_energy_eV": {"Rh 3d5/2": {"r²SCAN": 307.22, "RPBE": 307.22, "PBEsol": 307.22}}, "clean_face's_work_function_eV": {"r²SCAN": 5.14, "RPBE": 4.97, "PBEsol": 5.29}, "work_function_with_the_species_in_r²SCAN_eV": 5.59}, "lines": [{"line": "N 1s", "atom": "N1", "which_is": "N in N2O, bonded to N, and to 2 Rh of the surface", "atoms_like_it_with_itself": 1, "bond_lengths_ang": {"N": [1.35], "surface Rh": [2.03, 2.03]}, "height_over_the_clean_face's_outermost_heavy_atom_ang": 1.6, "binding_energy_eV": {"r²SCAN": 397.4, "RPBE": 397.49, "PBEsol": 397.68}, "shifts": [{"from": "free N2O's N bonded to N", "eV": {"r²SCAN": -5.98, "RPBE": -5.82, "PBEsol": -5.5}, "initial-state_part_in_r²SCAN_eV": -0.36, "final-state_part_in_r²SCAN_eV": -5.62}], "in_r²SCAN": {"bader_charge_without_and_with_the_hole_e": [-0.42, -0.63], "species'_gain_of_bader_electrons_with_the_hole": 0.98, "correction_for_the_hole's_images_already_included_eV": 0.0}}, {"line": "O 1s", "atom": "O2", "which_is": "O in N2O, bonded to N", "atoms_like_it_with_itself": 1, "bond_lengths_ang": {"N": [1.2]}, "height_over_the_clean_face's_outermost_heavy_atom_ang": 3.0, "binding_energy_eV": {"r²SCAN": 530.6, "RPBE": 530.64, "PBEsol": 530.73}, "shifts": [{"from": "free N2O's O bonded to N", "eV": {"r²SCAN": -6.07, "RPBE": -6.03, "PBEsol": -5.8}, "initial-state_part_in_r²SCAN_eV": -1.1, "final-state_part_in_r²SCAN_eV": -4.97}], "in_r²SCAN": {"bader_charge_without_and_with_the_hole_e": [-0.42, -0.43], "species'_gain_of_bader_electrons_with_the_hole": 0.91, "correction_for_the_hole's_images_already_included_eV": -0.01}}, {"line": "N 1s", "atom": "N3", "which_is": "N in N2O, bonded to O and N, and to Rh of the surface", "atoms_like_it_with_itself": 1, "bond_lengths_ang": {"O": [1.2], "N": [1.35], "surface Rh": [1.96]}, "height_over_the_clean_face's_outermost_heavy_atom_ang": 1.9, "binding_energy_eV": {"r²SCAN": 400.93, "RPBE": 400.85, "PBEsol": 401.05}, "shifts": [{"from": "free N2O's N bonded to N and O", "eV": {"r²SCAN": -6.53, "RPBE": -6.37, "PBEsol": -6.05}, "initial-state_part_in_r²SCAN_eV": -0.78, "final-state_part_in_r²SCAN_eV": -5.75}], "in_r²SCAN": {"bader_charge_without_and_with_the_hole_e": [0.2, -0.26], "species'_gain_of_bader_electrons_with_the_hole": 1.02, "correction_for_the_hole's_images_already_included_eV": 0.0}}, {"line": "Rh 3d5/2", "atom": "Rh4", "which_is": "surface Rh bonded to 9 Rh, and to N of the species", "atoms_like_it_with_itself": 3, "bond_lengths_ang": {"Rh": "2.66 to 2.77", "species N": [2.03]}, "height_over_the_clean_face's_outermost_heavy_atom_ang": 0.1, "binding_energy_eV": {"r²SCAN": 307.05, "RPBE": 307.03, "PBEsol": 307.03}, "shifts": [{"from": "the substrate's own line", "eV": {"r²SCAN": -0.17, "RPBE": -0.19, "PBEsol": -0.19}, "initial-state_part_in_r²SCAN_eV": -0.28, "final-state_part_in_r²SCAN_eV": 0.11}], "in_r²SCAN": {"bader_charge_without_and_with_the_hole_e": [0.14, 0.01], "range_of_the_like_atoms'_initial-state_shifts_from_this_one_eV": [0.0, 0.11], "correction_for_the_hole's_images_already_included_eV": 0.0}}], "agreement_of_the_functionals": {"shifts_whose_sign_they_agree_on": 4, "shifts_whose_sign_they_disagree_on": 0, "their_mean_span": "0.31 eV, or 7% of the shifts' mean size"}, "clean_face's_top_atoms'_binding_energies_in_r²SCAN_eV": ["Rh bonded to 9 Rh, 0.0 Å deep: 306.79", "Rh bonded to 12 Rh, 2.2 Å deep: 307.41"], "structure": {"about": "In Å, with z along the outward normal. The atoms with lines are numbered, and the rest of the species and the slab's nearest atoms follow.", "cell_ang": [[10.714, 0.0, 0.0], [-5.357, 9.279, 0.0], [0.0, 0.0, 20.0]], "atoms": ["N1 0.00 0.00 0.00", "O2 -0.06 -1.78 1.37", "N3 -0.02 -1.32 0.26", "Rh4 -1.35 0.22 -1.51", "Rh 0.01 -2.20 -1.50", "Rh 1.35 0.21 -1.51", "Rh -2.68 2.52 -1.60", "Rh -4.00 0.19 -1.60", "Rh -2.66 0.95 -3.74", "Rh 0.00 2.56 -1.60", "Rh 0.01 0.95 -3.76", "Rh -2.71 -2.15 -1.60", "Rh -1.33 -1.36 -3.75", "Rh 2.72 -2.15 -1.60"]}, "run_times": ["the ground state of a slab in VASP, in PBEsol and then RPBE and then r²SCAN (67 atoms): 2,016 s on 16 vCPUs (AMD EPYC).", "a core hole of a slab in VASP, in PBEsol and then RPBE and then r²SCAN, 4 runs (67 atoms): 1,556 to 3,371 s each on 16 vCPUs (AMD EPYC)."]}